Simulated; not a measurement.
{"material": "amorphous La₀.₆Hf₀.₄O₁.₄₆N₀.₁₆ on 4H-SiC", "family": "amorphous insulators on GaN and silicon carbide", "design": {"channel": "4H-SiC", "host": "La", "guest": "Hf", "share": 0.4, "nitrogen": 0.1}, "what": "one periodic stack of partly crystallised La₀.₆Hf₀.₄O₁.₄₆N₀.₁₆ and 4H-SiC(0001), with two interfaces", "formula": "Hf14La21C120H24N7O61Si120", "method": "Quenched from the melt with the learned potential PET-MAD, and partly relaxed in r²SCAN with the channel's inner planes held. The barriers use this stack's line-up, HSE06 edges for the channel, and dielectric-dependent PBE0 edges for the vibrating glass. The channel is two mirrored halves, whose backs are capped with hydrogen and face each other across a gap.", "check_against_measurements": {"summary": "Barriers for holes were compared with 18 photoemission values from three groups, mostly of simple oxides on GaN. A change of insulator within one group's values was 0.63 eV off, against 1.03 eV for predicting no change, but among the metal oxides alone it was hardly better than predicting no change. Barriers for electrons failed the same check (1.6 eV off, no better than no change), and oxynitrides, the interface's own dipole and the other properties are unchecked.", "properties": {"barrier for holes": {"bar": "missed, with an error in a change of 0.63 eV, where 0.5 was allowed and predicting no change gives 1.03", "least_change_taken_as_resolved": "0.65 eV"}}, "failed": {"barrier for electrons": "an error in a change of 1.63 eV, against a bar of 0.50 and 1.60 for predicting no change"}}, "known_limit": "Against 12 measured cases on GaN and SiC, ten of this method's conduction edges were within about 0.8 eV, as often high as low. MgO's was about 3 eV too low, and that of an oxide of Al and Ti 1.5 eV too high. So a change in the barrier for electrons between insulators was no better than predicting none.", "caveats": ["By our own rule, a cell is partly crystallised if its cations' strongest Bragg peak is over half a perfect crystal's. Glassy ones have 0.15 to 0.4 of it, and some lie between.", "The hybrid's gaps of these glasses can miss those of real films by about 2 eV either way. Silica's is 9.9 eV against a measured 8.9 (Afanas'ev and Stesmans, 2000), and MgO's barriers on GaN are 2.3 eV for holes and 0.1 for electrons, against a measured 1.2 and 2.8 (Supardan and colleagues, 2019)."], "quench_ps": 13.8, "partly_crystallised": true, "strongest_bragg_peak_of_the_cations": 0.502, "barriers_ev": {"electrons": 0.111, "holes": 1.332}, "r2scan_gap_at_one_k_point_ev": 1.468, "largest_force_left_ev_angstrom": 0.102, "structure_from_learned_potential": {"lattice_angstrom": [[9.228, 5.328, 0.0], [-9.228, 5.328, 0.0], [0.0, 0.0, 45.944]], "sites_fractional": [["Si", 0.9988, 0.5021, 0.5964], ["Si", 0.1671, 0.8337, 0.5952], ["Si", 0.9975, 0.0026, 0.5973], ["Si", 0.1621, 0.3362, 0.5942], ["Si", 0.3295, 0.6655, 0.5962], ["Si", 0.3314, 0.1664, 0.5977], ["Si", 0.4926, 0.4982, 0.5973], ["Si", 0.6607, 0.8339, 0.5998], ["Si", 0.4999, 0.0005, 0.5971], ["Si", 0.6688, 0.3404, 0.5989], ["Si", 0.8357, 0.6744, 0.5967], ["Si", 0.8337, 0.1762, 0.5978], ["C", 0.1651, 0.6663, 0.5819], ["C", 0.3348, 0.0027, 0.5828], ["C", 0.1658, 0.1677, 0.5828], ["C", 0.3314, 0.5016, 0.5818], ["C", 0.4983, 0.8338, 0.5831], ["C", 0.4994, 0.3341, 0.5839], ["C", 0.6634, 0.6685, 0.5843], ["C", 0.8286, 0.0025, 0.5847], ["C", 0.6651, 0.1712, 0.584], ["C", 0.8314, 0.5042, 0.5832], ["C", 0.0007, 0.8378, 0.5822], ["C", 0.9959, 0.3354, 0.5813], ["Si", 0.166, 0.6658, 0.5415], ["Si", 0.334, 0.0009, 0.5419], ["Si", 0.1666, 0.1662, 0.5419], ["Si", 0.3335, 0.5005, 0.5414], ["Si", 0.5002, 0.8335, 0.5421], ["Si", 0.5002, 0.3333, 0.5425], ["Si", 0.6659, 0.6673, 0.5426], ["Si", 0.832, 0.0002, 0.5428], ["Si", 0.6663, 0.1677, 0.5425], ["Si", 0.8333, 0.5004, 0.5421], ["Si", 0.9999, 0.8342, 0.5417], ["Si", 0.9988, 0.3338, 0.5412], ["C", 0.1667, 0.5, 0.5281], ["C", 0.3333, 0.8333, 0.5281], ["C", 0.1667, 1.0, 0.5281], ["C", 0.3333, 0.3333, 0.5281], ["C", 0.5, 0.6667, 0.5281], ["C", 0.5, 0.1667, 0.5281], ["C", 0.6667, 0.5, 0.5281], ["C", 0.8333, 0.8333, 0.5281], ["C", 0.6667, 1.0, 0.5281], ["C", 0.8333, 0.3333, 0.5281], ["C", 0.0, 0.6667, 0.5281], ["C", 0.0, 0.1667, 0.5281], ["Si", 0.1667, 0.5, 0.4869], ["Si", 0.3333, 0.8333, 0.4869], ["Si", 0.1667, 1.0, 0.4869], ["Si", 0.3333, 0.3333, 0.4869], ["Si", 0.5, 0.6667, 0.4869], ["Si", 0.5, 0.1667, 0.4869], ["Si", 0.6667, 0.5, 0.4869], ["Si", 0.8333, 0.8333, 0.4869], ["Si", 0.6667, 1.0, 0.4869], ["Si", 0.8333, 0.3333, 0.4869], ["Si", 0.0, 0.6667, 0.4869], ["Si", 0.0, 0.1667, 0.4869], ["C", 0.1667, 0.6667, 0.4731], ["C", 0.3333, 0.0, 0.4731], ["C", 0.1667, 0.1667, 0.4731], ["C", 0.3333, 0.5, 0.4731], ["C", 0.5, 0.8333, 0.4731], ["C", 0.5, 0.3333, 0.4731], ["C", 0.6667, 0.6667, 0.4731], ["C", 0.8333, 0.0, 0.4731], ["C", 0.6667, 0.1667, 0.4731], ["C", 0.8333, 0.5, 0.4731], ["C", 0.0, 0.8333, 0.4731], ["C", 0.0, 0.3333, 0.4731], ["Si", 0.1667, 0.6667, 0.4321], ["Si", 0.3333, 0.0, 0.4321], ["Si", 0.1667, 0.1667, 0.4321], ["Si", 0.3333, 0.5, 0.4321], ["Si", 0.5, 0.8333, 0.4321], ["Si", 0.5, 0.3333, 0.4321], ["Si", 0.6667, 0.6667, 0.4321], ["Si", 0.8333, 0.0, 0.4321], ["Si", 0.6667, 0.1667, 0.4321], ["Si", 0.8333, 0.5, 0.4321], ["Si", 0.0, 0.8333, 0.4321], ["Si", 0.0, 0.3333, 0.4321], ["C", 1.0, 0.5, 0.4185], ["C", 0.1667, 0.8333, 0.4185], ["C", 0.0, 0.0, 0.4185], ["C", 0.1667, 0.3333, 0.4185], ["C", 0.3333, 0.6667, 0.4185], ["C", 0.3333, 0.1667, 0.4185], ["C", 0.5, 0.5, 0.4185], ["C", 0.6667, 0.8333, 0.4185], ["C", 0.5, 1.0, 0.4185], ["C", 0.6667, 0.3333, 0.4185], ["C", 0.8333, 0.6667, 0.4185], ["C", 0.8333, 0.1667, 0.4185], ["Si", 1.0, 0.5, 0.3773], ["Si", 0.1667, 0.8333, 0.3773], ["Si", 0.0, 0.0, 0.3773], ["Si", 0.1667, 0.3333, 0.3773], ["Si", 0.3333, 0.6667, 0.3773], ["Si", 0.3333, 0.1667, 0.3773], ["Si", 0.5, 0.5, 0.3773], ["Si", 0.6667, 0.8333, 0.3773], ["Si", 0.5, 1.0, 0.3773], ["Si", 0.6667, 0.3333, 0.3773], ["Si", 0.8333, 0.6667, 0.3773], ["Si", 0.8333, 0.1667, 0.3773], ["C", 0.1667, 0.6667, 0.3635], ["C", 0.3333, 0.0, 0.3635], ["C", 0.1667, 0.1667, 0.3635], ["C", 0.3333, 0.5, 0.3635], ["C", 0.5, 0.8333, 0.3635], ["C", 0.5, 0.3333, 0.3635], ["C", 0.6667, 0.6667, 0.3635], ["C", 0.8333, 0.0, 0.3635], ["C", 0.6667, 0.1667, 0.3635], ["C", 0.8333, 0.5, 0.3635], ["C", 0.0, 0.8333, 0.3635], ["C", 0.0, 0.3333, 0.3635], ["H", 0.1667, 0.6667, 0.3402], ["H", 0.3333, 0.0, 0.3402], ["H", 0.1667, 0.1667, 0.3402], ["H", 0.3333, 0.5, 0.3402], ["H", 0.5, 0.8333, 0.3402], ["H", 0.5, 0.3333, 0.3402], ["H", 0.6667, 0.6667, 0.3402], ["H", 0.8333, 0.0, 0.3402], ["H", 0.6667, 0.1667, 0.3402], ["H", 0.8333, 0.5, 0.3402], ["H", 0.0, 0.8333, 0.3402], ["H", 0.0, 0.3333, 0.3402], ["Si", 0.0108, 0.4963, 0.0005], ["Si", 0.1637, 0.8302, 0.9998], ["Si", 0.9986, 0.9968, 0.0003], ["Si", 0.1629, 0.3214, 0.9997], ["Si", 0.3363, 0.6761, 0.0002], ["Si", 0.3351, 0.1675, 0.9999], ["Si", 0.5003, 0.5014, 0.9976], ["Si", 0.6659, 0.8351, 0.9996], ["Si", 0.5026, 0.0032, 0.0005], ["Si", 0.6744, 0.3366, 0.9987], ["Si", 0.836, 0.6666, 0.0003], ["Si", 0.834, 0.1658, 0.999], ["C", 0.1687, 0.668, 0.0143], ["C", 0.333, 0.999, 0.0129], ["C", 0.1677, 0.162, 0.0144], ["C", 0.331, 0.5, 0.0112], ["C", 0.502, 0.8367, 0.0144], ["C", 0.5037, 0.3358, 0.0121], ["C", 0.6666, 0.6662, 0.0127], ["C", 0.8336, 0.9998, 0.0134], ["C", 0.669, 0.1685, 0.0134], ["C", 0.8407, 0.5008, 0.013], ["C", 0.0002, 0.8322, 0.014], ["C", 0.0007, 0.3273, 0.0139], ["Si", 0.1669, 0.667, 0.0551], ["Si", 0.3331, 0.9998, 0.0546], ["Si", 0.1668, 0.1659, 0.0551], ["Si", 0.3329, 0.5, 0.0539], ["Si", 0.5004, 0.834, 0.0551], ["Si", 0.5009, 0.3342, 0.0541], ["Si", 0.6663, 0.6663, 0.0543], ["Si", 0.8333, 0.0002, 0.0546], ["Si", 0.6672, 0.1671, 0.0546], ["Si", 0.8346, 0.5, 0.0544], ["Si", 0.0001, 0.8331, 0.0549], ["Si", 0.9998, 0.3319, 0.0548], ["C", 0.1667, 0.5, 0.0684], ["C", 0.3333, 0.8333, 0.0684], ["C", 0.1667, 1.0, 0.0684], ["C", 0.3333, 0.3333, 0.0684], ["C", 0.5, 0.6667, 0.0684], ["C", 0.5, 0.1667, 0.0684], ["C", 0.6667, 0.5, 0.0684], ["C", 0.8333, 0.8333, 0.0684], ["C", 0.6667, 1.0, 0.0684], ["C", 0.8333, 0.3333, 0.0684], ["C", 0.0, 0.6667, 0.0684], ["C", 0.0, 0.1667, 0.0684], ["Si", 0.1667, 0.5, 0.1096], ["Si", 0.3333, 0.8333, 0.1096], ["Si", 0.1667, 1.0, 0.1096], ["Si", 0.3333, 0.3333, 0.1096], ["Si", 0.5, 0.6667, 0.1096], ["Si", 0.5, 0.1667, 0.1096], ["Si", 0.6667, 0.5, 0.1096], ["Si", 0.8333, 0.8333, 0.1096], ["Si", 0.6667, 1.0, 0.1096], ["Si", 0.8333, 0.3333, 0.1096], ["Si", 0.0, 0.6667, 0.1096], ["Si", 0.0, 0.1667, 0.1096], ["C", 0.1667, 0.6667, 0.1233], ["C", 0.3333, 0.0, 0.1233], ["C", 0.1667, 0.1667, 0.1233], ["C", 0.3333, 0.5, 0.1233], ["C", 0.5, 0.8333, 0.1233], ["C", 0.5, 0.3333, 0.1233], ["C", 0.6667, 0.6667, 0.1233], ["C", 0.8333, 0.0, 0.1233], ["C", 0.6667, 0.1667, 0.1233], ["C", 0.8333, 0.5, 0.1233], ["C", 0.0, 0.8333, 0.1233], ["C", 0.0, 0.3333, 0.1233], ["Si", 0.1667, 0.6667, 0.1644], ["Si", 0.3333, 0.0, 0.1644], ["Si", 0.1667, 0.1667, 0.1644], ["Si", 0.3333, 0.5, 0.1644], ["Si", 0.5, 0.8333, 0.1644], ["Si", 0.5, 0.3333, 0.1644], ["Si", 0.6667, 0.6667, 0.1644], ["Si", 0.8333, 0.0, 0.1644], ["Si", 0.6667, 0.1667, 0.1644], ["Si", 0.8333, 0.5, 0.1644], ["Si", 0.0, 0.8333, 0.1644], ["Si", 0.0, 0.3333, 0.1644], ["C", 1.0, 0.5, 0.178], ["C", 0.1667, 0.8333, 0.178], ["C", 0.0, 0.0, 0.178], ["C", 0.1667, 0.3333, 0.178], ["C", 0.3333, 0.6667, 0.178], ["C", 0.3333, 0.1667, 0.178], ["C", 0.5, 0.5, 0.178], ["C", 0.6667, 0.8333, 0.178], ["C", 0.5, 1.0, 0.178], ["C", 0.6667, 0.3333, 0.178], ["C", 0.8333, 0.6667, 0.178], ["C", 0.8333, 0.1667, 0.178], ["Si", 1.0, 0.5, 0.2192], ["Si", 0.1667, 0.8333, 0.2192], ["Si", 0.0, 0.0, 0.2192], ["Si", 0.1667, 0.3333, 0.2192], ["Si", 0.3333, 0.6667, 0.2192], ["Si", 0.3333, 0.1667, 0.2192], ["Si", 0.5, 0.5, 0.2192], ["Si", 0.6667, 0.8333, 0.2192], ["Si", 0.5, 1.0, 0.2192], ["Si", 0.6667, 0.3333, 0.2192], ["Si", 0.8333, 0.6667, 0.2192], ["Si", 0.8333, 0.1667, 0.2192], ["C", 0.1667, 0.6667, 0.2329], ["C", 0.3333, 0.0, 0.2329], ["C", 0.1667, 0.1667, 0.2329], ["C", 0.3333, 0.5, 0.2329], ["C", 0.5, 0.8333, 0.2329], ["C", 0.5, 0.3333, 0.2329], ["C", 0.6667, 0.6667, 0.2329], ["C", 0.8333, 0.0, 0.2329], ["C", 0.6667, 0.1667, 0.2329], ["C", 0.8333, 0.5, 0.2329], ["C", 0.0, 0.8333, 0.2329], ["C", 0.0, 0.3333, 0.2329], ["H", 0.1667, 0.6667, 0.2562], ["H", 0.3333, 0.0, 0.2562], ["H", 0.1667, 0.1667, 0.2562], ["H", 0.3333, 0.5, 0.2562], ["H", 0.5, 0.8333, 0.2562], ["H", 0.5, 0.3333, 0.2562], ["H", 0.6667, 0.6667, 0.2562], ["H", 0.8333, 0.0, 0.2562], ["H", 0.6667, 0.1667, 0.2562], ["H", 0.8333, 0.5, 0.2562], ["H", 0.0, 0.8333, 0.2562], ["H", 0.0, 0.3333, 0.2562], ["La", 0.5065, 0.1608, 0.6691], ["O", 0.0547, 0.3894, 0.6817], ["La", 0.4413, 0.2087, 0.8276], ["O", 0.1581, 0.8188, 0.9638], ["O", 0.114, 0.6198, 0.7344], ["O", 0.9826, 0.878, 0.8424], ["Hf", 0.09, 0.5287, 0.8639], ["O", 0.2474, 0.8055, 0.7811], ["O", 0.475, 0.4856, 0.6324], ["O", 0.2753, 0.5252, 0.8568], ["La", 0.0556, 0.8567, 0.6647], ["La", 0.8318, 0.259, 0.8197], ["O", 0.0612, 0.0729, 0.6857], ["O", 0.8261, 0.1624, 0.963], ["Hf", 0.6799, 0.0024, 0.9383], ["Hf", 0.8979, 0.411, 0.6643], ["O", 0.6891, 0.4632, 0.7379], ["O", 0.0458, 0.5517, 0.8232], ["N", 0.942, 0.9934, 0.774], ["La", 0.7123, 0.5348, 0.8652], ["N", 0.2377, 0.7003, 0.9024], ["La", 0.2879, 0.8804, 0.7292], ["O", 0.8417, 0.6687, 0.9646], ["Hf", 0.036, 0.0572, 0.7307], ["O", 0.878, 0.377, 0.7742], ["O", 0.6826, 0.3551, 0.6351], ["Hf", 0.4436, 0.9075, 0.8006], ["O", 0.7111, 0.4856, 0.9123], ["O", 0.2319, 0.2458, 0.7319], ["O", 0.041, 0.4895, 0.9656], ["La", 0.1492, 0.8769, 0.8749], ["O", 0.4099, 0.6576, 0.6937], ["O", 0.4905, 0.4655, 0.8364], ["O", 0.9667, 0.6166, 0.8794], ["N", 0.0741, 0.8812, 0.7263], ["O", 0.4728, 0.3571, 0.6894], ["N", 0.5783, 0.8759, 0.7632], ["La", 0.8374, 0.0494, 0.6694], ["O", 0.4828, 0.3011, 0.8783], ["O", 0.33, 0.668, 0.6315], ["La", 0.4209, 0.5508, 0.7957], ["O", 0.7256, 0.9144, 0.9025], ["O", 0.1745, 0.8289, 0.6296], ["O", 0.1981, 0.4845, 0.775], ["O", 0.3321, 0.169, 0.9639], ["O", 0.9931, 0.0013, 0.6325], ["La", 0.521, 0.244, 0.9266], ["O", 0.3349, 0.9499, 0.8346], ["O", 0.4919, 0.7815, 0.8232], ["N", 0.7582, 0.7512, 0.7097], ["O", 0.8407, 0.2024, 0.633], ["La", 0.7202, 0.1746, 0.7372], ["O", 0.2791, 0.0115, 0.9181], ["Hf", 0.8875, 0.6674, 0.7242], ["La", 0.4784, 0.7799, 0.8753], ["O", 0.4591, 0.3349, 0.7803], ["O", 0.1572, 0.2911, 0.9643], ["O", 0.3316, 0.1642, 0.6336], ["Hf", 0.4608, 0.3351, 0.7344], ["O", 0.3288, 0.8923, 0.6803], ["La", 0.9563, 0.0646, 0.8665], ["Hf", 0.4459, 0.8113, 0.6617], ["O", 0.2134, 0.1978, 0.8475], ["Hf", 0.1528, 0.0995, 0.9358], ["La", 0.2068, 0.4702, 0.7223], ["La", 0.7146, 0.4892, 0.7873], ["O", 0.0236, 0.9652, 0.9036], ["O", 0.8448, 0.6881, 0.6318], ["O", 0.6907, 0.3446, 0.9633], ["O", 0.9387, 0.6678, 0.7719], ["Hf", 0.3227, 0.8549, 0.9358], ["O", 0.7025, 0.3676, 0.8335], ["O", 0.7442, 0.248, 0.6876], ["O", 0.697, 0.6949, 0.7984], ["O", 0.5118, 0.9734, 0.9105], ["O", 0.4731, 0.1486, 0.727], ["O", 0.6052, 0.9274, 0.6948], ["O", 0.6442, 0.832, 0.6362], ["La", 0.062, 0.8893, 0.7956], ["O", 0.9991, 0.9923, 0.9648], ["O", 0.5052, 0.9939, 0.6329], ["O", 0.9627, 0.3189, 0.8667], ["Hf", 0.7434, 0.8965, 0.7922], ["O", 0.1504, 0.342, 0.6286], ["La", 0.6629, 0.5781, 0.6659], ["La", 0.9333, 0.562, 0.9343], ["Hf", 0.3409, 0.3803, 0.8705], ["O", 0.3401, 0.7034, 0.9644], ["O", 0.5806, 0.1202, 0.7974], ["Hf", 0.0735, 0.5732, 0.7775], ["O", 0.4943, 0.5073, 0.9615], ["O", 0.4819, 0.5784, 0.8977], ["O", 0.2222, 0.2768, 0.9082], ["O", 0.7854, 0.0236, 0.8282], ["O", 0.4641, 0.5488, 0.7418], ["O", 0.888, 0.1209, 0.7217], ["N", 0.8978, 0.5835, 0.6848], ["Hf", 0.5825, 0.7596, 0.7238], ["La", 0.6917, 0.6975, 0.9311], ["N", 0.6548, 0.8412, 0.9627], ["La", 0.2791, 0.4947, 0.9373], ["La", 0.2463, 0.2934, 0.6638], ["O", 0.5045, 0.0077, 0.964]]}, "structure_after_r2scan": {"lattice_angstrom": [[9.228, 5.328, 0.0], [-9.228, 5.328, 0.0], [0.0, 0.0, 45.944]], "sites_fractional": [["Si", 0.0008, 0.5023, 0.5878], ["Si", 0.1658, 0.8335, 0.5954], ["Si", 0.9994, 0.0038, 0.5977], ["Si", 0.1659, 0.3382, 0.5944], ["Si", 0.332, 0.6646, 0.5959], ["Si", 0.3328, 0.1648, 0.5973], ["Si", 0.4931, 0.4968, 0.5973], ["Si", 0.6608, 0.8328, 0.5998], ["Si", 0.4993, 0.998, 0.5973], ["Si", 0.6669, 0.3354, 0.5992], ["Si", 0.8345, 0.675, 0.5971], ["Si", 0.8324, 0.1738, 0.598], ["C", 0.1675, 0.6675, 0.5815], ["C", 0.3341, 0.0002, 0.583], ["C", 0.1671, 0.1688, 0.5831], ["C", 0.3329, 0.5015, 0.5815], ["C", 0.4987, 0.833, 0.5831], ["C", 0.5008, 0.3332, 0.584], ["C", 0.6635, 0.6675, 0.5844], ["C", 0.8298, 0.0024, 0.5852], ["C", 0.665, 0.1691, 0.5841], ["C", 0.8322, 0.5031, 0.584], ["C", 0.9999, 0.8373, 0.5826], ["C", 0.9967, 0.3335, 0.5812], ["Si", 0.1677, 0.6672, 0.5404], ["Si", 0.3338, 0.0006, 0.542], ["Si", 0.1673, 0.1666, 0.5421], ["Si", 0.3343, 0.5005, 0.5413], ["Si", 0.5005, 0.8332, 0.5421], ["Si", 0.5, 0.3326, 0.5425], ["Si", 0.6658, 0.6677, 0.5427], ["Si", 0.8317, 0.9998, 0.543], ["Si", 0.6656, 0.1666, 0.5425], ["Si", 0.8321, 0.5002, 0.5412], ["Si", 0.9997, 0.8348, 0.5419], ["Si", 0.9991, 0.3324, 0.5403], ["C", 0.1667, 0.5, 0.5281], ["C", 0.3333, 0.8333, 0.5281], ["C", 0.1667, 1.0, 0.5281], ["C", 0.3333, 0.3333, 0.5281], ["C", 0.5, 0.6667, 0.5281], ["C", 0.5, 0.1667, 0.5281], ["C", 0.6667, 0.5, 0.5281], ["C", 0.8333, 0.8333, 0.5281], ["C", 0.6667, 1.0, 0.5281], ["C", 0.8333, 0.3333, 0.5281], ["C", 0.0, 0.6667, 0.5281], ["C", 0.0, 0.1667, 0.5281], ["Si", 0.1667, 0.5, 0.4869], ["Si", 0.3333, 0.8333, 0.4869], ["Si", 0.1667, 1.0, 0.4869], ["Si", 0.3333, 0.3333, 0.4869], ["Si", 0.5, 0.6667, 0.4869], ["Si", 0.5, 0.1667, 0.4869], ["Si", 0.6667, 0.5, 0.4869], ["Si", 0.8333, 0.8333, 0.4869], ["Si", 0.6667, 1.0, 0.4869], ["Si", 0.8333, 0.3333, 0.4869], ["Si", 0.0, 0.6667, 0.4869], ["Si", 0.0, 0.1667, 0.4869], ["C", 0.1667, 0.6667, 0.4731], ["C", 0.3333, 0.0, 0.4731], ["C", 0.1667, 0.1667, 0.4731], ["C", 0.3333, 0.5, 0.4731], ["C", 0.5, 0.8333, 0.4731], ["C", 0.5, 0.3333, 0.4731], ["C", 0.6667, 0.6667, 0.4731], ["C", 0.8333, 0.0, 0.4731], ["C", 0.6667, 0.1667, 0.4731], ["C", 0.8333, 0.5, 0.4731], ["C", 0.0, 0.8333, 0.4731], ["C", 0.0, 0.3333, 0.4731], ["Si", 0.1667, 0.6667, 0.4321], ["Si", 0.3333, 0.0, 0.4321], ["Si", 0.1667, 0.1667, 0.4321], ["Si", 0.3333, 0.5, 0.4321], ["Si", 0.5, 0.8333, 0.4321], ["Si", 0.5, 0.3333, 0.4321], ["Si", 0.6667, 0.6667, 0.4321], ["Si", 0.8333, 0.0, 0.4321], ["Si", 0.6667, 0.1667, 0.4321], ["Si", 0.8333, 0.5, 0.4321], ["Si", 0.0, 0.8333, 0.4321], ["Si", 0.0, 0.3333, 0.4321], ["C", 1.0, 0.5, 0.4185], ["C", 0.1667, 0.8333, 0.4185], ["C", 0.0, 0.0, 0.4185], ["C", 0.1667, 0.3333, 0.4185], ["C", 0.3333, 0.6667, 0.4185], ["C", 0.3333, 0.1667, 0.4185], ["C", 0.5, 0.5, 0.4185], ["C", 0.6667, 0.8333, 0.4185], ["C", 0.5, 1.0, 0.4185], ["C", 0.6667, 0.3333, 0.4185], ["C", 0.8333, 0.6667, 0.4185], ["C", 0.8333, 0.1667, 0.4185], ["Si", 1.0, 0.5, 0.3773], ["Si", 0.1667, 0.8333, 0.3773], ["Si", 0.0, 0.0, 0.3773], ["Si", 0.1667, 0.3333, 0.3773], ["Si", 0.3333, 0.6667, 0.3773], ["Si", 0.3333, 0.1667, 0.3773], ["Si", 0.5, 0.5, 0.3773], ["Si", 0.6667, 0.8333, 0.3773], ["Si", 0.5, 1.0, 0.3773], ["Si", 0.6667, 0.3333, 0.3773], ["Si", 0.8333, 0.6667, 0.3773], ["Si", 0.8333, 0.1667, 0.3773], ["C", 0.1667, 0.6667, 0.3635], ["C", 0.3333, 0.0, 0.3635], ["C", 0.1667, 0.1667, 0.3635], ["C", 0.3333, 0.5, 0.3635], ["C", 0.5, 0.8333, 0.3635], ["C", 0.5, 0.3333, 0.3635], ["C", 0.6667, 0.6667, 0.3635], ["C", 0.8333, 0.0, 0.3635], ["C", 0.6667, 0.1667, 0.3635], ["C", 0.8333, 0.5, 0.3635], ["C", 0.0, 0.8333, 0.3635], ["C", 0.0, 0.3333, 0.3635], ["H", 0.1667, 0.6667, 0.3402], ["H", 0.3333, 0.0, 0.3402], ["H", 0.1667, 0.1667, 0.3402], ["H", 0.3333, 0.5, 0.3402], ["H", 0.5, 0.8333, 0.3402], ["H", 0.5, 0.3333, 0.3402], ["H", 0.6667, 0.6667, 0.3402], ["H", 0.8333, 0.0, 0.3402], ["H", 0.6667, 0.1667, 0.3402], ["H", 0.8333, 0.5, 0.3402], ["H", 0.0, 0.8333, 0.3402], ["H", 0.0, 0.3333, 0.3402], ["Si", 0.0091, 0.4956, 0.0009], ["Si", 0.1629, 0.8293, 0.0002], ["Si", 0.9976, 0.9956, 0.0006], ["Si", 0.1621, 0.3214, 0.9999], ["Si", 0.335, 0.6742, 0.0007], ["Si", 0.333, 0.1645, 0.0007], ["Si", 0.4998, 0.4993, 0.9981], ["Si", 0.6657, 0.835, 0.999], ["Si", 0.5006, 0.0011, 0.0006], ["Si", 0.6738, 0.335, 0.9987], ["Si", 0.8366, 0.6651, 0.0008], ["Si", 0.8336, 0.1659, 0.9993], ["C", 0.1677, 0.6669, 0.0146], ["C", 0.3322, 0.9975, 0.0134], ["C", 0.1663, 0.1611, 0.0145], ["C", 0.3312, 0.4993, 0.0115], ["C", 0.5017, 0.8354, 0.0143], ["C", 0.5027, 0.3337, 0.0123], ["C", 0.6666, 0.6657, 0.0123], ["C", 0.8332, 0.9994, 0.0134], ["C", 0.6676, 0.167, 0.0133], ["C", 0.8392, 0.4989, 0.0133], ["C", 0.9997, 0.8317, 0.0144], ["C", 0.0001, 0.3273, 0.0142], ["Si", 0.1667, 0.6669, 0.0551], ["Si", 0.3329, 0.9993, 0.0547], ["Si", 0.1662, 0.1654, 0.0551], ["Si", 0.3327, 0.4999, 0.054], ["Si", 0.5005, 0.8338, 0.0549], ["Si", 0.5008, 0.3336, 0.0541], ["Si", 0.6663, 0.6665, 0.0541], ["Si", 0.8332, 1.0, 0.0545], ["Si", 0.6669, 0.1668, 0.0545], ["Si", 0.8344, 0.4995, 0.0545], ["Si", 0.0001, 0.8332, 0.055], ["Si", 0.9996, 0.3317, 0.0549], ["C", 0.1667, 0.5, 0.0684], ["C", 0.3333, 0.8333, 0.0684], ["C", 0.1667, 1.0, 0.0684], ["C", 0.3333, 0.3333, 0.0684], ["C", 0.5, 0.6667, 0.0684], ["C", 0.5, 0.1667, 0.0684], ["C", 0.6667, 0.5, 0.0684], ["C", 0.8333, 0.8333, 0.0684], ["C", 0.6667, 1.0, 0.0684], ["C", 0.8333, 0.3333, 0.0684], ["C", 0.0, 0.6667, 0.0684], ["C", 0.0, 0.1667, 0.0684], ["Si", 0.1667, 0.5, 0.1096], ["Si", 0.3333, 0.8333, 0.1096], ["Si", 0.1667, 1.0, 0.1096], ["Si", 0.3333, 0.3333, 0.1096], ["Si", 0.5, 0.6667, 0.1096], ["Si", 0.5, 0.1667, 0.1096], ["Si", 0.6667, 0.5, 0.1096], ["Si", 0.8333, 0.8333, 0.1096], ["Si", 0.6667, 1.0, 0.1096], ["Si", 0.8333, 0.3333, 0.1096], ["Si", 0.0, 0.6667, 0.1096], ["Si", 0.0, 0.1667, 0.1096], ["C", 0.1667, 0.6667, 0.1233], ["C", 0.3333, 0.0, 0.1233], ["C", 0.1667, 0.1667, 0.1233], ["C", 0.3333, 0.5, 0.1233], ["C", 0.5, 0.8333, 0.1233], ["C", 0.5, 0.3333, 0.1233], ["C", 0.6667, 0.6667, 0.1233], ["C", 0.8333, 0.0, 0.1233], ["C", 0.6667, 0.1667, 0.1233], ["C", 0.8333, 0.5, 0.1233], ["C", 0.0, 0.8333, 0.1233], ["C", 0.0, 0.3333, 0.1233], ["Si", 0.1667, 0.6667, 0.1644], ["Si", 0.3333, 0.0, 0.1644], ["Si", 0.1667, 0.1667, 0.1644], ["Si", 0.3333, 0.5, 0.1644], ["Si", 0.5, 0.8333, 0.1644], ["Si", 0.5, 0.3333, 0.1644], ["Si", 0.6667, 0.6667, 0.1644], ["Si", 0.8333, 0.0, 0.1644], ["Si", 0.6667, 0.1667, 0.1644], ["Si", 0.8333, 0.5, 0.1644], ["Si", 0.0, 0.8333, 0.1644], ["Si", 0.0, 0.3333, 0.1644], ["C", 1.0, 0.5, 0.178], ["C", 0.1667, 0.8333, 0.178], ["C", 0.0, 0.0, 0.178], ["C", 0.1667, 0.3333, 0.178], ["C", 0.3333, 0.6667, 0.178], ["C", 0.3333, 0.1667, 0.178], ["C", 0.5, 0.5, 0.178], ["C", 0.6667, 0.8333, 0.178], ["C", 0.5, 1.0, 0.178], ["C", 0.6667, 0.3333, 0.178], ["C", 0.8333, 0.6667, 0.178], ["C", 0.8333, 0.1667, 0.178], ["Si", 1.0, 0.5, 0.2192], ["Si", 0.1667, 0.8333, 0.2192], ["Si", 0.0, 0.0, 0.2192], ["Si", 0.1667, 0.3333, 0.2192], ["Si", 0.3333, 0.6667, 0.2192], ["Si", 0.3333, 0.1667, 0.2192], ["Si", 0.5, 0.5, 0.2192], ["Si", 0.6667, 0.8333, 0.2192], ["Si", 0.5, 1.0, 0.2192], ["Si", 0.6667, 0.3333, 0.2192], ["Si", 0.8333, 0.6667, 0.2192], ["Si", 0.8333, 0.1667, 0.2192], ["C", 0.1667, 0.6667, 0.2329], ["C", 0.3333, 0.0, 0.2329], ["C", 0.1667, 0.1667, 0.2329], ["C", 0.3333, 0.5, 0.2329], ["C", 0.5, 0.8333, 0.2329], ["C", 0.5, 0.3333, 0.2329], ["C", 0.6667, 0.6667, 0.2329], ["C", 0.8333, 0.0, 0.2329], ["C", 0.6667, 0.1667, 0.2329], ["C", 0.8333, 0.5, 0.2329], ["C", 0.0, 0.8333, 0.2329], ["C", 0.0, 0.3333, 0.2329], ["H", 0.1667, 0.6667, 0.2562], ["H", 0.3333, 0.0, 0.2562], ["H", 0.1667, 0.1667, 0.2562], ["H", 0.3333, 0.5, 0.2562], ["H", 0.5, 0.8333, 0.2562], ["H", 0.5, 0.3333, 0.2562], ["H", 0.6667, 0.6667, 0.2562], ["H", 0.8333, 0.0, 0.2562], ["H", 0.6667, 0.1667, 0.2562], ["H", 0.8333, 0.5, 0.2562], ["H", 0.0, 0.8333, 0.2562], ["H", 0.0, 0.3333, 0.2562], ["La", 0.4921, 0.1421, 0.6701], ["O", 0.0347, 0.3521, 0.6823], ["La", 0.4372, 0.1985, 0.8286], ["O", 0.1572, 0.8202, 0.9643], ["O", 0.105, 0.5926, 0.7337], ["O", 0.9641, 0.8537, 0.8439], ["Hf", 0.0813, 0.5119, 0.8639], ["O", 0.2407, 0.7776, 0.7805], ["O", 0.4728, 0.4815, 0.6323], ["O", 0.2682, 0.5111, 0.8587], ["La", 0.0434, 0.8393, 0.6648], ["La", 0.8232, 0.245, 0.8206], ["O", 0.0486, 0.0523, 0.6869], ["O", 0.8247, 0.1647, 0.9636], ["Hf", 0.6742, 0.0102, 0.9389], ["Hf", 0.8796, 0.382, 0.6666], ["O", 0.6762, 0.4396, 0.7369], ["O", 0.0405, 0.5271, 0.8224], ["N", 0.938, 0.9669, 0.7749], ["La", 0.7151, 0.5424, 0.863], ["N", 0.2217, 0.6828, 0.904], ["La", 0.2763, 0.8509, 0.7283], ["O", 0.8484, 0.667, 0.9653], ["Hf", 0.0275, 0.0352, 0.7319], ["O", 0.8683, 0.3525, 0.7742], ["O", 0.6845, 0.3498, 0.6356], ["Hf", 0.4347, 0.8901, 0.8004], ["O", 0.7282, 0.5318, 0.9118], ["O", 0.2209, 0.2235, 0.7332], ["O", 0.0385, 0.489, 0.9659], ["La", 0.1479, 0.8679, 0.8747], ["O", 0.4, 0.6474, 0.6942], ["O", 0.4762, 0.4489, 0.8353], ["O", 0.9636, 0.6055, 0.8772], ["N", 0.0655, 0.8584, 0.7259], ["O", 0.4528, 0.3346, 0.6895], ["N", 0.5764, 0.8584, 0.7638], ["La", 0.8333, 0.0424, 0.671], ["O", 0.4965, 0.3122, 0.8791], ["O", 0.327, 0.6647, 0.6311], ["La", 0.4137, 0.5363, 0.795], ["O", 0.7516, 0.9508, 0.9032], ["O", 0.1661, 0.8161, 0.6297], ["O", 0.19, 0.4595, 0.7742], ["O", 0.3265, 0.161, 0.9648], ["O", 0.0018, 0.0082, 0.633], ["La", 0.5203, 0.3268, 0.9308], ["O", 0.3173, 0.9364, 0.8317], ["O", 0.4813, 0.7672, 0.8239], ["N", 0.7479, 0.7298, 0.7095], ["O", 0.845, 0.2074, 0.6332], ["La", 0.7039, 0.1439, 0.7396], ["O", 0.275, 0.0013, 0.9173], ["Hf", 0.8791, 0.6476, 0.7243], ["La", 0.4677, 0.7582, 0.8764], ["O", 0.4498, 0.3153, 0.7803], ["O", 0.1564, 0.2929, 0.9647], ["O", 0.3328, 0.1573, 0.6332], ["Hf", 0.4486, 0.3107, 0.7347], ["O", 0.3272, 0.8835, 0.6796], ["La", 0.9514, 0.0556, 0.8674], ["Hf", 0.446, 0.8018, 0.6615], ["O", 0.2135, 0.1779, 0.8509], ["Hf", 0.1564, 0.0864, 0.936], ["La", 0.2002, 0.4459, 0.7221], ["La", 0.7056, 0.4685, 0.7861], ["O", 0.0111, 0.942, 0.9055], ["O", 0.8379, 0.6839, 0.6323], ["O", 0.6903, 0.3448, 0.9631], ["O", 0.9319, 0.6432, 0.771], ["Hf", 0.3211, 0.8509, 0.9359], ["O", 0.6981, 0.3598, 0.8331], ["O", 0.7302, 0.2262, 0.6894], ["O", 0.6984, 0.6793, 0.8012], ["O", 0.4993, 0.9379, 0.9099], ["O", 0.4591, 0.1247, 0.7276], ["O", 0.6023, 0.9146, 0.6957], ["O", 0.6432, 0.8305, 0.6362], ["La", 0.0508, 0.8598, 0.7973], ["O", 0.995, 0.986, 0.9647], ["O", 0.5056, 0.9902, 0.6332], ["O", 0.9558, 0.3024, 0.8671], ["Hf", 0.7413, 0.8783, 0.7934], ["O", 0.1511, 0.3506, 0.6286], ["La", 0.6525, 0.5553, 0.6664], ["La", 0.9422, 0.5639, 0.9334], ["Hf", 0.3407, 0.3718, 0.8712], ["O", 0.3382, 0.6999, 0.9648], ["O", 0.5752, 0.1028, 0.7976], ["Hf", 0.0647, 0.5471, 0.7769], ["O", 0.4927, 0.4967, 0.9619], ["O", 0.4811, 0.568, 0.8974], ["O", 0.2365, 0.2693, 0.9104], ["O", 0.7842, 0.0101, 0.8282], ["O", 0.457, 0.5314, 0.7418], ["O", 0.8804, 0.1017, 0.7237], ["N", 0.8909, 0.5654, 0.6847], ["Hf", 0.5752, 0.7429, 0.724], ["La", 0.7682, 0.7655, 0.9304], ["N", 0.6602, 0.8481, 0.9617], ["La", 0.281, 0.4956, 0.938], ["La", 0.2281, 0.2661, 0.6618], ["O", 0.4996, 0.0013, 0.9642]]}, "definitions": "The barrier for holes is the channel's valence edge less the insulator's, and that for electrons is the insulator's conduction edge less the channel's. By our own rule, the glass's valence edge passes over one filled level for every 20 anions, which in oxides usually puts it 0.2 to 0.7 eV under the highest, and with nitrogen can put it further. Its conduction edge passes over up to as many empty levels that are spread over fewer than ten atoms.", "run_times": ["r²SCAN and HSE06 on the channel's crystal (8 atoms): 8 s on 16 vCPUs (Intel Xeon).", "melt, quench and vibrations of the glass with PET-MAD, 6 runs (97 atoms): 1,845 to 2,354 s each on 4 vCPUs (AMD EPYC).", "r²SCAN relaxation of the glass in the DFT code, 6 runs (97 atoms): 405 to 953 s each on 16 vCPUs (AMD EPYC, Intel Xeon).", "levels of the glass in the DFT code, once with HSE06 and twice with dielectric-dependent PBE0, 6 runs (97 atoms): 450 to 757 s each on 16 vCPUs (AMD EPYC, Intel Xeon).", "melt and quench of the insulator on the channel with PET-MAD, 10 runs (271 atoms): 576 to 1,571 s each on 16 vCPUs (AMD EPYC, Intel Xeon).", "r²SCAN relaxation of the stack in the DFT code, 10 runs (367 atoms): 285 to 672 s each on 16 vCPUs (AMD EPYC, Intel Xeon)."]}